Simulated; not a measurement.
{"formula": "Ni7AlSb2P2", "space_group": "I4/mmm", "property": "optical response and colour of a metal", "method": {"name": "r²SCAN", "program": "dft", "known_error": "In our tests on 21 metals, its reflectance near 633 nm missed the measured one by 4 percentage points in the median, but by 19 to 28 in copper, TiN and AuAl₂, and in an earlier test by 38 in VN."}, "notes": ["The spectrum is that of independent particles, without local fields or spin–orbit coupling. The free electrons' damping isn't calculated, but taken as 0.1 eV. The transitions between bands are smeared by 0.1 eV, and their lifetimes, which would smooth peaks and dips, are left out.", "A reflectance is a flat surface's at normal incidence, and the colour is that of its mirror reflection in daylight. They and ε are means over polarisations. The film is free-standing and has that mean ε, and the sunlight is AM1.5G. The sphere is far smaller than the wavelength, and a value for a range is a mean over photon energy.", "The lowest plasmon is taken as the first energy at which ε₁ rises through zero with an ε₂ under 2, or under 5 if that zero is sharp. The strongest peak of energy loss can lie far higher. Over 8 eV ε₁ often grazes zero, so the plasmon can be many eV wide, and another zero could have counted. Its energy hasn't been tested against measurement."], "values": {"unscreened_plasma_energy_of_free_electrons_eV": 4.39, "least_unscreened_plasma_energy_over_polarisations_eV": 2.25, "polarisation_of_plasmon_and_onset": "across c", "lowest_plasmon_eV": 18.56, "interband_onset_eV": null, "reflectance_percent": {"450 nm": 59, "550 nm": 61, "633 nm": 68, "650 nm": 69}, "permittivity_at_633_nm": {"ε1": -11, "ε2": 20}, "interband_ε2": {"0.5 eV": 65, "0.75 eV": 57, "1 eV": 44, "1.25 eV": 47, "1.5 eV": 39, "2 eV": 19, "3 eV": 11, "5 eV": 6.7}, "plasmonic_quality_−ε1/ε2_at_633_nm": 0.56, "colour_CIELAB": {"L*": 83, "a*": 3, "b*": 3, "C*": 4}, "sunlight_absorbed_by_an_opaque_piece_percent": 34, "daylight_through_a_10_nm_film_percent": 23, "width_of_hyperbolic_range_eV": 0.0, "absorption_of_a_small_sphere_in_water_um2_per_um3": {"400 to 700 nm": 16, "700 to 1350 nm": 3.2}, "mean_interband_ε2_from_800_to_2500_nm": 49}, "structure": {"cell": {"a": 3.564, "c": 27.24}, "sites": [["Ni", "2a", 0, 0, 0], ["Ni", "4e", 0, 0, 0.1924], ["Ni", "8g", 0, 0.5, 0.0654], ["Al", "2b", 0, 0, 0.5], ["Sb", "4e", 0, 0, 0.2894], ["P", "4e", 0, 0, 0.1118]], "relaxed_in": "r²SCAN", "starting_structure": "a calculated one from the Alexandria database"}, "ground_state": {"method": "r²SCAN", "program": "dft", "energy_above_hull_meV_per_atom": 89, "magnetic_order": "none"}, "notes_on_the_results": {"notes": ["The free electrons' plasma energy is 4.39 eV (5.1 across c and 2.3 along c). The plasmon is given for light polarised across c, where the crystal conducts best. With the transitions between bands, the lowest plasmon lies at 18.56 eV, where that polarisation's ε₁ rises through zero and ε₂, with the free electrons' part, is 0.69.", "For light polarised across c, the ε₂ of the transitions between bands is already over 1 at 0.3 eV, the lowest energy that is looked at, so no onset is given. A clear window, in which it stays under 1 just above the plasmon, is looked for only where the plasmon lies under 5 eV.", "At 633 nm, by axis, ε is −16 + 18i across c and −2.5 + 26i along c. Depending on the polarisation, it reflects 72% across c and 59% along c, a contrast of 13 points.", "The absorption of a small sphere of it in water has no strong, clear peak between 0.5 and 5 eV, but rises to 74 μm² per μm³ by 5 eV. The sphere's plasmon needs ε₁ near −3.5 and a small ε₂.", "From 0.3 eV, the lowest energy that is looked at, to 1.72 eV, ε₁ is negative for one polarisation and positive for another, and that is the widest of several such stretches. But to count as hyperbolic it has to be larger in size than ε₂ in both, and no such range is 0.05 eV wide. Within that stretch it comes nearest at 0.40 eV, where ε is −127 + 129i across c and 45 + 53i along c."]}, "run_times": {"this_property": ["r²SCAN single point with independent-particle optics (12 atoms, 324 k-points, 162-point k-mesh for the optics, 176 bands, k·p interpolation between the k-points): 3.4 min on 4 vCPUs (Intel Xeon)."]}}